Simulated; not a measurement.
{"material": "amorphous SiO₂/largely crystalline HfO₂ with an oxide layer of 50% Be and 50% Ho, at 10.9×10¹⁴ cations/cm²", "family": "thinner and thicker dipole layers between amorphous silica and largely crystalline hafnia", "design": {"dopant": "Ho", "codopant": "Be", "share": 50, "cations": 12}, "added_cations_1e14_per_cm2": {"Be": 5.44, "Ho": 5.44}, "method": "Learned potentials made this structure. NEP89 quenched the two films, and PET-MAD relaxed them, and then, with every mass set to 25 u, melted the middle of the stack at 5000 K, held it at 3200 K for 4.5 ps, cooled it to 1400 K in 9 ps and then to 100 K, and relaxed it. r²SCAN in our DFT code at 500 eV (PAW, Γ point, dipole correction) then relaxed it for up to 12 steps, towards 0.12 eV/Å. Atoms tagged 0 stayed where the potentials put them, and those tagged 2 moved as one body. The undoped stacks' and crystalline oxides' values were calculated beforehand in our DFT code, with the same PAW files. A threshold shift is the vacuum step of a blank, which is the same stack with a layer of HfO₂, less this stack's. The learned potential is poor for open 4f shells, so it melted Y in place of Ho, and only the DFT relaxation tells the two apart. There Ho is trivalent, with its 4f electrons held in the core, so their levels are left out of the gap. The blank's layer has as many cations as this one. What HSE06 adds to the blank is taken from a blank with eight. No cell was tested for whether bonds still join the silica to the hafnia.", "check_against_measurements": "At this dose the method failed its check. With La, Al and Y, mean shifts from the blank were 0.37 V off, where predicting no shift gives 0.29, though the three came out in the measured order. From the stack with no layer, which wasn't the check's zero, they were 0.20 V off. The measured values were interpolated or scaled from other doses, and the other elements and quantities are unchecked at this one. No measured shift was compared for Be. No measured shift was compared for Ho.", "limits": "There is no silicon channel, gate metal or fixed charge, and the layer was put at the interface by hand. The potentials have no explicit long-range electrostatics. PET-MAD's energies favour large dipoles more than r²SCAN's do, so it probably exaggerates differences between layers. The slab's free faces can set its gap. The melt's height is fixed by an assumed volume for each oxide, which the added thickness mostly repeats.", "note": "This is one small glass. Its step scatters from glass to glass by 0.6 to 1.2 V, depending on the layer, so only the mean of many is a prediction. A state's shares are as our DFT code divides it among the atoms, and another division would give other shares.", "caution": "Some of these results are doubtful; see the notes after them.", "zero_of_the_shifts": "The blank only adds HfO₂ to HfO₂, which should shift nothing, yet its vacuum step lies 0.41 ± 0.05 V from that of the stack with no layer, for an unknown cause. So the zero of these shifts is unsure by about that much, and those from the blank were mostly more negative than the measured ones. This layer's mean shift is negative from the blank and positive from the stack with no layer, so the calculation doesn't show which way it moves a threshold.", "threshold_shift_of_all_cells_V": {"mean": -0.375, "standard_error": 0.075, "cells": 128, "mean_from_the_stack_with_no_layer": 0.035}, "r2SCAN": {"vacuum_step_hafnia_less_silica_eV": -1.365, "slab_gap_eV": 4.054, "highest_filled_state_shares": {"O": 0.95, "Si": 0.01, "Hf": 0.02, "Be": 0.02, "Ho": 0.01}, "lowest_empty_state_shares": {"O": 0.4, "Si": 0.0, "Hf": 0.57, "Be": 0.01, "Ho": 0.01}, "threshold_shift_V": 0.317, "largest_force_left_eV_per_angstrom": 0.173, "dopants": {"Be": {"effective_coordination_number": 3.29, "oxygen_bond_angstrom": 1.598, "share_of_its_oxygens_on_Si": 0.24, "share_of_its_oxygens_on_Hf": 0.71}, "Ho": {"effective_coordination_number": 5.83, "oxygen_bond_angstrom": 2.296, "share_of_its_oxygens_on_Si": 0.46, "share_of_its_oxygens_on_Hf": 0.58}}, "Si_O_Si_bridges": 42, "oxygens_on_one_Si": 12, "O_O_bonds": 0}, "structure_from_the_learned_potentials": {"cell_angstrom": [10.5, 10.5, 29.0], "elements": "O O Si O O Si O O O O Si Si O Si O O Si Si Si O Si O O O Si Si O O O O Si Si O O O O Si O O O O O Si O Si Si O Si O O O O Si O O O O O O O O Si O Si Si Si O O Si O O O O O Hf O O O O O O Hf Hf Hf Hf O Hf Hf O O O O O O O Hf O Hf O O O O O O Hf O Hf Hf O O Hf O Hf O O O O O Hf Hf Hf O O Hf O O O Hf O O O Hf Hf O O Hf O O O O Hf Hf O O Be O O O O O Ho O O O Ho O Be O O Ho O Ho Ho Be O Ho Be Be O Be O", "tags": "100111001101111001110010100101000110100000010100001100010110011111110101211221212111122111112222212112211222112221221111111122221112212212112222111111111111111111111111111", "positions_angstrom": [[6.517, 4.832, 13.708], [4.109, 6.675, 7.24], [1.584, 4.051, 7.763], [0.676, 8.537, 13.123], [6.653, 6.224, 11.075], [1.528, 4.264, 10.965], [2.352, 7.379, 5.487], [8.678, 5.124, 7.38], [4.676, 1.735, 12.099], [8.76, 3.538, 9.481], [1.629, 8.667, 6.208], [7.732, 3.736, 13.646], [9.111, 9.598, 12.129], [1.696, 8.922, 9.413], [4.916, 10.494, 10.075], [1.655, 8.47, 7.834], [7.398, 9.168, 8.296], [6.195, 8.997, 14.958], [8.207, 0.011, 11.085], [2.803, 3.556, 11.687], [3.836, 0.393, 6.065], [2.869, 3.189, 7.295], [3.416, 7.193, 12.786], [0.127, 3.354, 7.599], [2.962, 6.733, 11.278], [7.943, 5.652, 6.016], [7.91, 9.407, 5.196], [0.321, 8.958, 10.279], [6.96, 10.434, 7.376], [2.636, 7.949, 10.283], [5.672, 6.67, 7.66], [6.789, 10.482, 5.756], [5.194, 10.15, 5.515], [2.297, 10.418, 9.485], [4.922, 9.849, 15.564], [5.534, 3.272, 6.422], [10.296, 8.427, 11.739], [0.074, 8.82, 5.72], [6.182, 8.06, 8.356], [6.534, 6.389, 6.329], [7.602, 4.289, 5.144], [2.514, 9.981, 5.813], [3.943, 3.288, 6.066], [3.615, 2.186, 9.72], [9.007, 8.393, 5.922], [5.214, 0.257, 11.666], [3.984, 0.674, 7.671], [2.973, 6.073, 6.234], [8.116, 2.613, 7.047], [3.692, 1.853, 5.311], [0.132, 3.523, 11.348], [1.697, 4.339, 9.365], [9.042, 3.619, 7.895], [3.614, 4.779, 5.412], [7.008, 1.477, 5.111], [4.103, 5.953, 10.489], [8.846, 6.849, 5.37], [1.644, 5.793, 11.565], [8.052, 3.49, 12.041], [8.65, 8.45, 7.521], [5.913, 5.393, 8.628], [3.702, 0.665, 9.228], [9.07, 1.363, 10.876], [9.141, 2.987, 10.949], [4.145, 2.88, 11.08], [5.607, 5.372, 10.254], [7.568, 2.448, 14.596], [5.405, 3.824, 10.734], [7.038, 2.917, 5.881], [7.895, 9.682, 9.739], [1.665, 5.462, 6.985], [8.626, 7.653, 14.521], [0.492, 5.96, 23.883], [7.177, 2.152, 19.728], [0.766, 5.166, 17.882], [8.132, 7.701, 21.874], [5.411, 0.706, 22.069], [9.784, 2.038, 20.14], [8.176, 2.45, 23.828], [4.447, 9.58, 20.256], [0.486, 2.46, 23.888], [1.612, 1.33, 16.816], [0.792, 8.739, 17.793], [8.171, 4.054, 19.72], [6.235, 8.94, 17.962], [0.484, 9.463, 23.889], [6.884, 4.201, 23.455], [8.528, 7.794, 19.676], [0.121, 0.25, 18.176], [5.56, 3.631, 16.544], [5.843, 7.889, 13.768], [4.341, 6.262, 20.146], [8.132, 4.199, 21.87], [8.176, 9.446, 23.834], [5.411, 4.206, 22.065], [1.634, 7.711, 23.46], [0.161, 0.708, 22.072], [5.546, 0.906, 19.821], [2.882, 7.717, 21.873], [3.199, 5.124, 15.228], [9.632, 9.54, 20.213], [8.132, 0.698, 21.876], [5.411, 7.709, 22.067], [8.373, 8.688, 17.682], [3.535, 3.936, 16.733], [0.159, 7.711, 22.073], [4.296, 2.456, 22.355], [6.882, 7.701, 23.458], [4.274, 8.381, 17.909], [1.718, 9.225, 19.672], [1.632, 0.711, 23.463], [8.181, 5.945, 23.829], [9.547, 2.455, 22.357], [4.259, 2.409, 20.172], [5.735, 2.454, 23.883], [2.927, 9.462, 23.833], [7.488, 5.51, 16.53], [2.629, 4.269, 18.572], [3.344, 7.95, 19.724], [8.832, 6.994, 16.351], [0.987, 0.556, 20.067], [7.349, 10.118, 14.876], [8.163, 1.605, 17.225], [8.59, 0.775, 18.988], [2.883, 4.209, 21.869], [2.932, 5.961, 23.824], [2.93, 2.464, 23.831], [9.549, 5.955, 22.356], [9.541, 4.18, 18.24], [0.156, 5.841, 16.111], [10.089, 7.078, 18.35], [9.545, 9.458, 22.36], [6.881, 0.701, 23.46], [7.144, 9.933, 19.575], [5.739, 5.954, 23.879], [4.299, 5.958, 22.351], [6.591, 7.34, 19.156], [0.161, 4.206, 22.071], [8.993, 5.898, 20.29], [2.174, 7.036, 18.079], [1.637, 4.208, 23.458], [4.295, 9.458, 22.358], [5.734, 9.454, 23.886], [2.882, 0.715, 21.876], [2.975, 2.987, 19.443], [2.312, 9.881, 16.838], [4.746, 5.852, 17.406], [5.549, 0.453, 17.902], [9.052, 4.509, 14.192], [0.191, 8.442, 15.922], [6.083, 1.484, 15.982], [9.608, 7.012, 11.61], [4.473, 9.67, 12.534], [6.828, 0.288, 11.859], [5.352, 6.017, 15.156], [3.386, 7.673, 15.704], [5.531, 6.037, 19.107], [1.115, 3.411, 16.725], [6.54, 4.768, 18.937], [7.943, 6.434, 12.736], [0.108, 1.158, 15.46], [9.402, 3.108, 15.993], [9.609, 9.761, 14.493], [3.641, 7.057, 17.19], [6.469, 7.9, 16.167], [1.684, 6.938, 14.549], [6.349, 4.772, 17.35], [3.636, 9.165, 16.295], [2.069, 1.766, 18.973], [4.534, 8.263, 12.954], [3.431, 1.994, 16.265]]}, "structure_after_r2SCAN": {"cell_angstrom": [10.5, 10.5, 29.0], "elements": "O O Si O O Si O O O O Si Si O Si O O Si Si Si O Si O O O Si Si O O O O Si Si O O O O Si O O O O O Si O Si Si O Si O O O O Si O O O O O O O O Si O Si Si Si O O Si O O O O O Hf O O O O O O Hf Hf Hf Hf O Hf Hf O O O O O O O Hf O Hf O O O O O O Hf O Hf Hf O O Hf O Hf O O O O O Hf Hf Hf O O Hf O O O Hf O O O Hf Hf O O Hf O O O O Hf Hf O O Be O O O O O Ho O O O Ho O Be O O Ho O Ho Ho Be O Ho Be Be O Be O", "tags": "100111001101111001110010100101000110100000010100001100010110011111110101211221212111122111112222212112211222112221221111111122221112212212112222111111111111111111111111111", "positions_angstrom": [[6.696, 4.764, 13.612], [4.109, 6.675, 7.24], [1.584, 4.051, 7.763], [0.668, 8.215, 12.915], [6.245, 6.356, 11.062], [1.57, 4.162, 10.958], [2.352, 7.379, 5.487], [8.678, 5.124, 7.38], [4.695, 1.628, 12.083], [8.795, 3.496, 9.488], [1.629, 8.667, 6.208], [7.907, 3.688, 13.704], [9.125, 9.459, 12.074], [1.702, 8.899, 9.397], [4.995, 10.506, 9.99], [1.655, 8.47, 7.834], [7.398, 9.168, 8.296], [6.245, 8.819, 14.685], [8.204, -0.06, 11.115], [2.846, 3.503, 11.726], [3.836, 0.393, 6.065], [2.869, 3.189, 7.295], [3.538, 6.994, 12.607], [0.127, 3.354, 7.599], [2.911, 6.606, 11.16], [7.943, 5.652, 6.016], [7.91, 9.407, 5.196], [0.293, 8.909, 10.18], [6.96, 10.434, 7.376], [2.603, 7.879, 10.251], [5.672, 6.67, 7.66], [6.789, 10.482, 5.756], [5.194, 10.15, 5.515], [2.34, 10.373, 9.525], [4.926, 9.667, 15.152], [5.534, 3.272, 6.422], [10.245, 8.251, 11.571], [0.074, 8.82, 5.72], [6.182, 8.06, 8.356], [6.534, 6.389, 6.329], [7.602, 4.289, 5.144], [2.514, 9.981, 5.813], [3.943, 3.288, 6.066], [3.603, 2.158, 9.738], [9.007, 8.393, 5.922], [5.218, 0.153, 11.602], [3.984, 0.674, 7.671], [2.973, 6.073, 6.234], [8.116, 2.613, 7.047], [3.692, 1.853, 5.311], [0.243, 3.321, 11.321], [1.692, 4.296, 9.366], [9.042, 3.619, 7.895], [3.614, 4.779, 5.412], [7.008, 1.477, 5.111], [3.857, 5.716, 10.229], [8.846, 6.849, 5.37], [1.594, 5.698, 11.584], [8.291, 3.642, 12.082], [8.65, 8.45, 7.521], [5.913, 5.393, 8.628], [3.721, 0.647, 9.222], [9.006, 1.332, 10.955], [9.209, 2.942, 10.947], [4.169, 2.807, 11.103], [5.434, 5.32, 10.189], [7.696, 2.262, 14.427], [5.412, 3.787, 10.759], [7.038, 2.917, 5.881], [7.906, 9.679, 9.73], [1.665, 5.462, 6.985], [8.681, 7.307, 14.325], [0.687, 5.538, 23.574], [7.367, 1.744, 19.45], [0.963, 4.736, 17.595], [8.327, 7.279, 21.565], [5.607, 0.284, 21.76], [10.002, 1.663, 19.854], [8.372, 2.027, 23.519], [4.65, 9.164, 19.962], [0.682, 2.038, 23.579], [1.824, 0.925, 16.538], [0.94, 8.314, 17.525], [8.326, 3.644, 19.396], [6.412, 8.488, 17.736], [0.68, 9.04, 23.58], [7.079, 3.778, 23.147], [8.726, 7.325, 19.346], [0.299, -0.149, 17.912], [5.716, 3.247, 16.338], [5.984, 7.746, 13.448], [4.498, 5.833, 19.881], [8.327, 3.776, 21.561], [8.372, 9.024, 23.525], [5.606, 3.783, 21.757], [1.829, 7.289, 23.151], [0.357, 0.286, 21.763], [5.728, 0.482, 19.516], [3.077, 7.295, 21.564], [3.374, 4.798, 14.922], [9.819, 9.088, 19.889], [8.327, 0.275, 21.567], [5.606, 7.287, 21.759], [8.499, 8.092, 17.364], [3.72, 3.588, 16.404], [0.355, 7.288, 21.764], [4.491, 2.034, 22.046], [7.078, 7.279, 23.15], [4.436, 7.994, 17.663], [1.915, 8.832, 19.39], [1.827, 0.288, 23.154], [8.376, 5.523, 23.52], [9.742, 2.033, 22.048], [4.459, 1.999, 19.861], [5.93, 2.032, 23.574], [3.123, 9.04, 23.524], [7.413, 5.361, 16.318], [2.817, 3.858, 18.267], [3.512, 7.537, 19.439], [9.093, 6.359, 15.977], [1.212, 0.156, 19.774], [7.458, 9.872, 14.698], [8.311, 1.119, 16.99], [8.79, 0.354, 18.77], [3.078, 3.786, 21.561], [3.128, 5.538, 23.515], [3.125, 2.042, 23.522], [9.744, 5.532, 22.048], [9.616, 3.819, 17.825], [0.584, 5.474, 15.826], [10.293, 6.602, 18.041], [9.74, 9.035, 22.051], [7.076, 0.278, 23.151], [7.344, 9.532, 19.288], [5.934, 5.532, 23.571], [4.495, 5.535, 22.042], [6.741, 6.924, 18.967], [0.356, 3.783, 21.763], [9.207, 5.448, 19.981], [2.351, 6.645, 17.828], [1.832, 3.786, 23.149], [4.49, 9.036, 22.049], [5.929, 9.032, 23.577], [3.078, 0.292, 21.567], [3.194, 2.578, 19.116], [2.458, 9.475, 16.572], [4.857, 5.481, 17.132], [5.699, 0.009, 17.614], [9.167, 4.353, 14.5], [0.36, 8.013, 15.659], [6.201, 1.141, 15.763], [9.441, 6.915, 11.295], [4.436, 9.493, 12.321], [6.816, 0.146, 11.892], [5.436, 5.874, 14.968], [3.553, 7.338, 15.449], [5.721, 5.648, 18.92], [1.244, 2.955, 16.484], [6.68, 4.375, 18.68], [7.782, 6.409, 12.473], [0.262, 0.704, 15.236], [9.572, 2.526, 15.837], [9.704, 9.37, 14.374], [3.768, 6.718, 16.946], [6.383, 7.718, 15.87], [1.855, 6.597, 14.303], [6.38, 4.486, 17.099], [3.771, 8.856, 15.956], [2.292, 1.347, 18.671], [4.651, 8.075, 12.666], [3.614, 1.632, 15.965]]}, "notes_on_the_results": {"known_limit": "Where our DFT code holds a lanthanide's 4f shell in the core, it uses pslibrary's PAW files with an added f projector. That projector was set by agreement with VASP, so a repeat in VASP isn't wholly independent. "}, "run_times": ["melt and quench of 2 cells with the learned potential PET-MAD, 64 runs (171 atoms): 2,297 to 5,352 s each on 4 vCPUs (AMD EPYC, Intel Xeon).", "r²SCAN relaxation in our DFT code, 128 runs (171 atoms): 134 to 730 s each on 16 vCPUs (AMD EPYC, Intel Xeon).", "HSE06 single point in our DFT code, 4 runs (171 atoms): 404 to 484 s each on 16 vCPUs (AMD EPYC)."]}